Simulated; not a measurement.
{"formula": "BaSrInNbO6", "space_group": "F-43m", "property": "elastic stiffness", "method": {"name": "r²SCAN, from the stresses under strains of about 1% with the atoms relaxed, at 0 K", "program": "dft", "known_error": "In our tests of r²SCAN on semiconductors and insulators without moments, the bulk modulus was typically 6% from the measured one (167 crystals), and the shear modulus 4%, mostly too high (57)."}, "notes": ["The constants are the independent ones, in Voigt's notation.", "The first three moduli are a polycrystal's, as Hill's means of Reuss's and Voigt's bounds, and they give the sound speeds and the Debye temperature. The hydrostatic bulk modulus is a single crystal's, in the limit of zero pressure. The minimum conductivity is Cahill's estimate of what vibrations alone would carry in the same solid fully disordered, at high temperature, and isn't the crystal's.", "An elastically stable crystal can still have unstable vibrations.", "The remaining notes are on the crystal's structure and ground state.", "In a wide-gap oxide of Ti, V, Nb, Ta, Mo or W, the gap in r²SCAN is typically 0 to 15% below the measured edge of absorption, by our tests."], "values": {"bulk_modulus_GPa": 159, "shear_modulus_GPa": 82.4, "young_modulus_GPa": 211, "poisson_ratio": 0.28, "elastically_stable": true, "elastic_constants_GPa": {"C11": 285, "C12": 95.2, "C44": 74.9}, "density_g_per_cm3": 6.27, "hydrostatic_bulk_modulus_GPa": 159, "bulk_modulus_bounds_GPa": [159, 159], "shear_modulus_bounds_GPa": [81.9, 83.0], "universal_anisotropy_index": 0.07, "bulk_over_shear_modulus": 1.92, "young_moduli_along_x_y_z_GPa": [238, 238, 238], "linear_compressibilities_along_x_y_z_per_TPa": [2.1, 2.1, 2.1], "longitudinal_sound_speed_km_per_s": 6.54, "transverse_sound_speed_km_per_s": 3.63, "mean_sound_speed_km_per_s": 4.04, "debye_temperature_K": 499, "minimum_lattice_thermal_conductivity_W_per_m_K": 1.3}, "structure": {"cell": {"a": 8.243}, "sites": [["Ba", "4a", 0, 0, 0], ["Sr", "4b", 0.5, 0.5, 0.5], ["In", "4c", 0.25, 0.25, 0.25], ["Nb", "4d", 0.75, 0.75, 0.75], ["O", "24g", 0.5096, 0.25, 0.25]], "relaxed_in": "r²SCAN", "starting_structure": "a calculated one from the Materials Project"}, "ground_state": {"method": "r²SCAN", "program": "dft", "energy_above_hull_meV_per_atom": 23, "magnetic_order": "none"}, "run_times": {"this_property": ["r²SCAN relaxation in a fixed cell for the elastic constants, 3 runs (10 atoms, 5×5×5 k-mesh): from 7 s (1 step) to 75 s (7 steps) on 4 vCPUs, summing to 2.0 min."]}}